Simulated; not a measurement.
{"formula": "K3CuS2", "space_group": "R-3c", "property": "relaxed structure and formation energy", "method": {"name": "r²SCAN+rVV10", "program": "dft"}, "notes": ["A learned potential took the relaxation's first steps, and DFT finished it. No distortion of lower symmetry was looked for, except any that an order of spins or orbitals brings, so the crystal may be unstable against one.", "The hull is built from a list of measured and predicted phases of these elements, in the same method. Most of those were relaxed by a learned potential and then loosely by DFT, which in a few left the potential's cell as it was.", "In our tests the cohesive energies of 22 transition metals missed by 0.4 eV per atom on average, and a compound carries its elements' errors in proportion.", "The formation energy is relative to bcc K, fcc Cu and orthorhombic S₈.", "r²SCAN+rVV10 puts Cu's and Ag's filled d levels too high, so such a compound's gap is typically 0.6 to 1.1 eV too narrow, and can close."], "values": {"formation_energy_eV_per_atom": -1.08, "energy_above_hull_meV_per_atom": 0, "cohesive_energy_eV_per_atom": 3.26, "band_gap_eV": 2.51, "gap_is_direct": false, "least_direct_gap_eV": 2.57, "density_g_per_cm3": 2.28, "volume_Å3_per_atom": 29.79, "magnetic_order": "none", "dimensions_of_bonding": 3, "is_polar": false, "nearest_neighbours_Å": {"Cu–S": 2.12, "K–S": 3.18}, "neighbours": {"K": "4 S (2 at 3.18 and 2 at 3.20 Å) [KS₄, with angles of 83, 107 and 126°]", "Cu": "2 S at 2.12 Å (180° apart)", "S": "1 Cu at 2.12 Å and 6 K (3 at 3.18 and 3 at 3.20 Å)"}, "shortest_distances_of_other_pairs_Å": {"K–Cu": 3.41, "K–K": 3.79}, "lowest_mixture_of_other_formulas": [{"formula": "K2S", "space_group": "Fm-3m", "share_of_atoms": 0.6, "formation_energy_eV_per_atom": -1.27, "structure_is_from": "the Materials Project"}, {"formula": "K3Cu4S4", "space_group": "Pbam", "share_of_atoms": 0.367, "formation_energy_eV_per_atom": -0.815, "structure_is_from": "the Materials Project"}, {"formula": "Cu", "share_of_atoms": 0.033}], "energy_above_that_mixture_meV_per_atom": -19}, "structure": {"cell": {"a": 8.541, "c": 16.973}, "sites": [["K", "18e", 0.2798, 0, 0.25], ["Cu", "6b", 0, 0, 0], ["S", "12c", 0, 0, 0.1248]], "relaxed_in": "r²SCAN+rVV10", "before_relaxation": {"source": "a calculated one, made by putting other elements into a structure from the Materials Project or the Crystallography Open Database and relaxing it with the learned potential PET-OMat", "space_group": "R-3c", "cell": {"a": 8.654, "c": 17.223}, "sites": [["K", "18e", 0.2797, 0, 0.25], ["Cu", "6b", 0, 0, 0], ["S", "12c", 0, 0, 0.1243]]}}, "notes_on_the_results": {"notes": ["Learned potentials relaxed some other structures of this formula and put them higher, and DFT didn't calculate them, so one may still be lower. The nearest are in space groups I4_1/amd and P2_1/c, and are estimated to lie about 10 and 20 meV per atom higher.", "The relaxed crystal is itself among the listed phases, one built by analogy.", "No moments survive from a start with parallel spins.", "The band gap is indirect, from the zone-boundary point k = (0, 0.5, 1) to Γ. The least direct gap lies at Γ. Here k is in the reciprocal axes of the conventional cell."], "on_the_method": {"known_error": "On compounds with a large volume per atom in our tests, it missed measured formation enthalpies by 0.06 eV per atom and volumes by 1.7% on average. Its competing phases and elements may have used any of our builds. Put on one zero, their energies agreed within 0.13 meV per atom in nine of ten, but about one magnetic run in fifty ended in another state."}}, "run_times": {"relaxation_and_ground_state": ["r²SCAN+rVV10 single point, 2 runs (12 atoms): 6 s (3×3×3 k-mesh, spin-polarised) and 27 s (5×5×5 k-mesh) on 4 vCPUs.", "r²SCAN+rVV10 relaxation (12 atoms, 3×3×3 k-mesh, 5 steps): 12 s on 4 vCPUs (AMD EPYC).", "r²SCAN+rVV10 single point with band energies (12 atoms, 3×3×3 k-mesh, bands at 42 k-points): 4 s on 16 vCPUs (AMD EPYC).", "r²SCAN+rVV10 single point with band energies (12 atoms, 3×3×3 k-mesh, bands at 19 k-points): 14 s on 4 vCPUs (Intel Xeon).", "Together these used 5.0 vCPU-minutes."]}}